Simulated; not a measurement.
{"fragment": "AlCl2", "formula": "AlCl2", "face": "Ni₂Al₃(10-11)", "about": "Part of a network of reactions for the thermal atomic layer deposition of Ni2Al3 on itself. The slab was cut from the crystal at rev-vdW-DF2's lattice (a = 4.023, c = 4.895 Å), and is 8.5 Å thick, with its lowest 56% of atoms held and Al outermost. In rev-vdW-DF2 it had the lowest surface energy of 27 endings of 9 low-index faces that aren't polar, each in its smallest cell, at chemical potentials midway between those of the film's equilibria with its two neighbouring solids. In rev-vdW-DF2's tests of this slab with Cl, CO and an adatom, a finer k-mesh than the energies' moved an energy of adsorption by up to 0.01 eV (0.9%), a wider cell (where the site was the same) by 0.01 eV (0.9%), and more held layers by 0.04 eV (2.9%), where the percentages are of those energies' mean size.", "method": "Plane-wave PAW DFT. rev-vdW-DF2 made the structures and vibrations, from starts that learned potentials proposed, and r²SCAN+rVV10, optB88-vdW and RPBE are single points on those structures. optB88-vdW is close kin to rev-vdW-DF2, so their agreement shows little, and RPBE has no dispersion, so it binds large fragments too weakly. A star marks what is adsorbed. Each fragment is alone in its cell on a clean face, where a film that grows is crowded and rough. Energies are electronic, with no zero-point energy unless they say so. The slab is Al60Ni30, with its lowest 50 atoms held, in a cell of 1.21 nm² by 25 Å, with a dipole correction. Its k-mesh is 2×2 shifted for structures and 3×3 for energies, which are extrapolated from a Gaussian smearing of 0.2 eV. Each energy had a search for lower electronic states. rev-vdW-DF2's also tested for a magnet, and the other methods have spin only where it found one. Free molecules and solids were relaxed in rev-vdW-DF2 too, in cells and meshes of their own, and each method has one cutoff for them and the slab. Atoms count as bonded within 1.22 times the sum of their covalent radii plus 0.1 Å, and hollows of different stacking aren't told apart. Wavenumbers are with the slab held still, so by the reduced mass the stretch of a bond to one of its atoms is too low, by up to about half where that atom is much the lighter.", "search": "The learned potential PET-MAD relaxed 112 starts, which were made by docking it at random sites. It then tried 64 changes to the lowest. Another learned potential relaxed 144 more starts. DFT relaxed 5 of the proposed structures.", "known_errors": ["Against 9 binding energies of H, O and small molecules on Ru, Rh and Ir, derived from measurements, the mean absolute error was 0.33 eV (29% of the mean size) in rev-vdW-DF2, 0.49 (43%) in r²SCAN+rVV10, 0.33 (29%) in optB88-vdW and 0.29 (25%) in RPBE. In rev-vdW-DF2, all of them were too strong. RPBE's error is mostly that of NH₃ and two alkanes, which it binds too weakly or not at all. In rev-vdW-DF2, 7 differences between them of over 0.2 eV (0.61 on average) were 25% off, and 100% had the right sign. So rev-vdW-DF2 missed our pass mark (0.2 eV and 25%, with differences under 50% off and 85% right in sign). Trends between faces are barely tested. No measured case had a halogen, a precursor or a large ligand, or was on Mo or a compound.", "In all 26 whole reactions that were checked against tabulated enthalpies (of metal halides, carbonyls and RuO₄), all four methods put the way from the gaseous precursor to the film too far uphill, by a mean 1.6 to 1.9 eV a molecule (47% to 57% of the mean size). Their spread doesn't show this error, and how it's shared among the steps is unknown.", "A random 75 early fragments were searched again, about three times as hard and from another seed. In rev-vdW-DF2 that found a state over 0.1 eV lower (3% of a mean formation energy) in 6 of them, by at most 0.8 eV. The larger ones among them had had about 50 to 65 starts on PET-MAD, where later ones have 112."], "first_starts_that_became_something_else_on_PET-MAD": {"AlCl* + Cl*": 7}, "formation_energy_eV": {"reaction": "Al(solid) + 2 HCl(g) → AlCl2* + H2(g)", "rev-vdW-DF2": -3.4, "r²SCAN+rVV10": -3.41, "optB88-vdW": -3.68, "RPBE": -2.93, "range": "0.75 eV, 22% of their mean size (0.28 eV without RPBE)", "signs": "agree"}, "in_rev-vdW-DF2": {"bonded": "Al to 2 Al; Cl to 1 Al", "bonds_to_the_slab_Å": {"Al1–Al(s)": [2.62, 2.65], "Cl2–Al(s)": [2.37]}, "own_bonds_Å": {"Al1–Cl2": 2.39, "Al1–Cl3": 2.13}, "bader_charge_e": -0.85, "bader_charges_e": {"Al1": 0.84, "Cl2": -0.88, "Cl3": -0.82}, "work_function_eV": {"clean": 3.87, "with_it": 4.75}, "largest_move_of_a_slab_atom_Å": 0.47, "poses_and_their_eV_above_it_on_the_structures_mesh": [["Al to 2 Al; Cl to 1 Al", 0.0], ["Al to 4 Al; Cl to 1 Al", 0.04], ["Al to 2 Al; Cl to 1 Al", 0.04], ["Al to 3 Al and 1 Ni; Cl to 1 Al (×2)", 0.18]], "structure_Å": "Al1 0.00 0.00 2.34; Cl2 1.40 -1.93 2.48; Cl3 -0.10 0.67 4.36; Al(s) -1.67 -0.09 0.29; Al(s) 1.08 0.76 0.09; Al(s) 1.57 -2.25 0.14"}, "run_times": ["a search for a fragment's poses with the learned potential PET-MAD (93 atoms): 367 s on 16 vCPUs (AMD EPYC).", "relaxations with a learned potential, and not DFT (93 atoms): 12 s on one shared H100.", "rev-vdW-DF2 relaxation of a slab, 6 runs (90 to 93 atoms): 31 to 259 s each on 16 vCPUs (AMD EPYC, Intel Xeon).", "rev-vdW-DF2 single point on a slab, with a search for lower electronic states, 4 runs (90 to 93 atoms): 43 to 650 s each on 16 vCPUs (Intel Xeon).", "r²SCAN+rVV10 single point on a slab, with a search for lower electronic states, 2 runs (90 to 93 atoms): 135 to 192 s each on 16 vCPUs (AMD EPYC, Intel Xeon).", "optB88-vdW single point on a slab, with a search for lower electronic states, 2 runs (90 to 93 atoms): 32 to 235 s each on 16 vCPUs (AMD EPYC, Intel Xeon).", "RPBE single point on a slab, with a search for lower electronic states, 2 runs (90 to 93 atoms): 42 to 128 s each on 16 vCPUs (AMD EPYC, Intel Xeon).", "rev-vdW-DF2 force constants of an adsorbate by finite differences in the DFT code (93 atoms): 304 s on 16 vCPUs (AMD EPYC)."]}